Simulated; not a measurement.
{"formula": "Gd(NO3)(OH)2", "space_group": "P2_1", "property": "band gap", "method": {"name": "HSE06, without phonons or spin–orbit coupling", "program": "dft"}, "notes": ["Whether the gap is direct is judged in the zone of the magnetic cell, which is twice as large as the crystal's primitive cell and folds its bands.", "The nitrate ion also absorbs light near 4.1 eV, by an excitation within the ion, which a band gap leaves out (in water at 303 nm: Holliman et al., 2017, Sci. Rep. 7, 11105).", "HSE06 with spin–orbit coupling isn't set up here for magnets.", "The remaining notes are on the crystal's structure and ground state.", "r²SCAN+rVV10 can choose the wrong magnetic order, or give one to a crystal that really has none."], "values": {"band_gap_eV": 5.57, "gap_type": "indirect", "least_direct_gap_eV": 5.6, "band_gap_with_spin_orbit_eV": null}, "structure": {"cell": {"a": 6.245, "b": 3.71, "c": 7.663, "beta": 97}, "sites": [["Gd", "2a", 0.2362, 0, 0.4059], ["N", "2a", 0.28, 0.3772, 0.0686], ["H", "2a", 0.0999, 0.9968, 0.7613], ["H", "2a", 0.3337, 0.4795, 0.6909], ["O", "2a", 0.0229, 0.0049, 0.6437], ["O", "2a", 0.1546, 0.115, 0.0773], ["O", "2a", 0.3138, 0.5116, 0.9296], ["O", "2a", 0.3742, 0.4974, 0.2146], ["O", "2a", 0.3766, 0.4942, 0.574]], "relaxed_in": "r²SCAN+rVV10", "starting_structure": "a measured one from the Crystallography Open Database"}, "ground_state": {"method": "r²SCAN+rVV10", "program": "dft", "energy_above_hull_meV_per_atom": 0, "band_gap_eV": 4.11, "magnetic_order": "antiferromagnetic"}, "notes_on_the_results": {"on_the_method": {"known_error": "In our tests on crystals other than halides to which it gave 4 to 6 eV, HSE06 missed 14 measured band gaps by 0.4 eV on average, nearly always too narrow, and 28 edges of absorption by as much, either way."}}, "run_times": {"this_property": ["HSE06 single point with band energies (36 atoms, 16 k-points, bands at 9 k-points, spin-polarised): 3.4 min on 16 vCPUs (AMD EPYC)."]}}